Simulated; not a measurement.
{"formula": "Yb3Ni6Si2", "space_group": "Im-3m", "property": "orbital make-up of the electronic states", "method": {"name": "r²SCAN, with Löwdin's projections of the states", "program": "our DFT code", "known_error": "In our tests on 61 crystals, our DFT code and VASP agreed within 0.05 eV on a centre and 1 point on a share nine times in ten, but another choice of orbitals often changes a share by 10 to 60% of itself, and typically moves a centre by 0.1 eV, or by 0.3 for an early metal's d and 0.7 for a metal's p."}, "notes": ["Our DFT code projects the states on free atoms' orbitals, made orthogonal by Löwdin's method, and our own script averages over energy, so counts and shares are approximate.", "A shell's centre is the mean energy of the middle 80% of its filled states, over all its element's atoms, and its marks are the means around their 10% and 90% points. Its count includes its share of the bonds, so a formally empty shell has one too.", "Energies are from the Fermi level, and states are counted down to −12 eV, or −17 for Yb 5d and Si 3p. A shell may have gaps between its marks, so its centre is a mean and needn't be a level. Weight in a distant band can pull a mark far out, and the centre too.", "Densities of states are of both spins, and are converged to about 5%, except beside narrow peaks and in dips. Those at the Fermi level are averaged over about 0.1 eV, so beside a steep edge they take in its tail.", "The rest of the states lies in shells that aren't named, such as most elements' outer s, or in no orbital, as between the atoms. Most metals' empty p shells aren't projected on, so their neighbours' counts and shares take in part of that weight.", "The d shell of Yb is wide enough to take in part of the neighbours' states, so its weight in the filled states and at the Fermi level can be too high.", "These states are calculated without spin–orbit coupling, which would split Yb 4f.", "The remaining notes are on the crystal's structure and ground state.", "r²SCAN binds trivalent Yb too weakly, by about 0.6 eV for each Yb atom beyond its usual error, and divalent YbCl₂ by 0.4, in our tests against measurement. It also puts Yb's filled 4f levels too high, which narrows the gap of a compound of divalent Yb or closes it."], "caution": "The crystal's structure or ground state is in some doubt; see the notes after the results.", "values": {"filled_shells": {"Yb 5d": {"electrons_per_atom": 2.2, "centre_eV": -3.07, "lower_mark_eV": -7.9, "upper_mark_eV": -0.6}, "Yb 4f": {"electrons_per_atom": 13.6, "centre_eV": -0.75, "lower_mark_eV": -1.2, "upper_mark_eV": -0.3}, "Ni 3d": {"electrons_per_atom": 8.9, "centre_eV": -2.01, "lower_mark_eV": -3.5, "upper_mark_eV": -0.8}, "Si 3p": {"electrons_per_atom": 3.0, "centre_eV": -3.91, "lower_mark_eV": -5.8, "upper_mark_eV": -1.0}}, "states_at_the_fermi_level_per_eV_per_atom": 1.13, "mean_states_per_eV_per_atom_in_ranges_from_the_fermi_level": {"−1.5 to 0 eV": 3.71, "−0.3 to 0 eV": 1.37, "0 to 0.3 eV": 0.74, "0 to 1.5 eV": 0.57}, "shares_at_the_fermi_level_percent": {"Yb 4f": 67, "Ni 3d": 16, "Yb 5d": 7, "Si 3p": 5, "the rest": 5}, "states_at_the_fermi_level_per_eV_per_atom_of_its_element": {"Yb 5d": 0.3, "Yb 4f": 2.77, "Ni 3d": 0.33, "Si 3p": 0.33}}, "structure": {"cell": {"a": 8.67}, "sites": [["Yb", "12e", 0.2879, 0, 0], ["Ni", "24h", 0, 0.3282, 0.3282], ["Si", "8c", 0.25, 0.25, 0.25]], "relaxed_in": "r²SCAN", "starting_structure": "a calculated one from the Materials Project"}, "ground_state": {"method": "r²SCAN", "program": "our DFT code", "energy_above_hull_meV_per_atom": 0, "magnetic_order": "antiferromagnetic", "kind_of_order_is_decided_in_this_method": false}, "notes_on_the_results": {"notes": ["Within 1.5 eV of the Fermi level the density of states, per eV and atom and averaged over about 0.1 eV, is highest (10.40) at −0.80 eV. It stays above half of that from −0.93 to −0.68 eV. Within 1.5 eV of the Fermi level it is lowest (0.14) at +1.35 eV.", "The remaining notes are on the crystal's structure and ground state.", "The magnetic order is undecided, since the lowest states are too close to rank with confidence. DFT often gives a metal weak moments that the real one lacks, so this one's may not be real.", "Spin–orbit coupling takes the ground state's density of states at the Fermi level from 1.13 to 1.86 per eV per atom. So large a change may come from a sharp peak, and is then unreliable.", "Spin–orbit coupling takes the ground state's largest spin moment from 0.36 to 0.21 μB."]}, "run_times": {"this_property": ["Our DFT code, r²SCAN single point with density of states (44 atoms, 4×4×4 k-mesh, 8×8×8 k-mesh for the density of states, spin-polarised): 4.5 min on 16 vCPUs (AMD EPYC)."]}}